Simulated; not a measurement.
{"formula": "BaGd2ZnO5", "space_group": "Pnma", "property": "the electronic and static permittivities, Born charges and optical vibrations at Γ", "method": {"name": "the dielectric response, starting from the crystal as relaxed in r²SCAN", "program": "our DFT code", "run_in": "r²SCAN, with HSE06's ε∞", "by_quantity": ["birefringence: HSE06, on the structure from r²SCAN, of the electrons alone, at long wavelengths; in size", "electronic permittivity: HSE06, on the structure from r²SCAN", "refractive index: HSE06, on the structure from r²SCAN, of the electrons alone, at long wavelengths"], "in_general": "Perturbation theory gives the electronic permittivity and, except in most magnets, the Born charges. Where it can't take the ground state's functional, another stands in. Harmonic vibrations give the ions' part. Against measurements, r²SCAN's electronic permittivity was typically 5% off (HSE06's 2%), at worst 31% high or 66% low, and the top frequency 3%. Across 120 crystals, r²SCAN's static permittivity was typically 4% off below 20, and 21% above. Our DFT code gives the electrons' response and force constants. A repeat uses VASP. Our own scripts take slopes where runs give only forces or Berry phases, impose symmetry and sum rules, find the modes, and apply Gonze and Lee's formulas."}, "caution": "Some of these results are doubtful; see the notes after them.", "structure": {"cell": {"a": 12.468, "b": 5.768, "c": 7.15}, "sites": [["Ba", "4c", 0.0998, 0.25, 0.0764], ["Gd", "4c", 0.2075, 0.25, 0.6189], ["Gd", "4c", 0.4254, 0.25, 0.8987], ["Zn", "4c", 0.3498, 0.25, 0.3087], ["O", "4c", 0.4006, 0.25, 0.5699], ["O", "8d", 0.0654, 0.5049, 0.668], ["O", "8d", 0.2248, 0.0035, 0.3551]], "relaxed_in": "r²SCAN", "starting_structure": "a measured one from the Crystallography Open Database"}, "values": {"electronic_permittivity": "4.1 (in HSE06, on the structure from r²SCAN)", "static_permittivity": 21.3, "refractive_index": "2.026 (in HSE06, on the structure from r²SCAN)", "birefringence": "0.022 (in HSE06, on the structure from r²SCAN)", "lowest_optical_vibration_at_Γ_in_cm⁻¹": "51 (in r²SCAN)", "highest_vibration_at_Γ_without_the_longitudinal_shift_in_cm⁻¹": "589 (in r²SCAN)", "highest_vibration_at_Γ_with_the_longitudinal_shift_in_cm⁻¹": 593}, "notes_on_the_results": {"notes": ["Our DFT code calculated the vibrations at Γ and the Born charges in r²SCAN, from the forces and the Berry phases with atoms moved, for the relaxed crystal, in its magnetic order. Perturbation theory here doesn't take that functional with spin, so the electronic permittivity is HSE06's, on the same structure. The field's k-mesh was a little too coarse. So the response is corrected by half of the change that PBEsol shows from that mesh to a converged one, since HSE06's electronic permittivity changed by about that share in our tests. Uncorrected, its mean is 4.06. In our tests HSE06's electronic permittivity was 5% below the measured one in MnO, and 7 to 25% below PBEsol+U's in four oxides.", "Electronic permittivity ε∞, with the ions held: 4.15 along a, 4.10 along b and 4.06 along c, with a mean of 4.10. Well below the gap and above the vibrations, the mean gives a refractive index of 2.026, and the birefringence is 0.022.", "Born charges in e, as means over directions, with their range over an element's sites: Ba +2.79, Gd +3.83 to +3.91, Zn +2.12, O −2.57 to −2.50.", "Static permittivity, with the ions free and the cell held: 20.0 along a, 24.0 along b and 19.8 along c, with a mean of 21.3. Of the 17.2 that the ions add to the mean, 2.28 comes from the vibration at 286 cm⁻¹ (kinetic energy 79% O and 14% Zn), 2.13 from that at 206 cm⁻¹ (91% O) and 2.00 from that at 86 cm⁻¹ (46% Ba, 40% O and 13% Gd). The lowest vibration that adds 0.1 or more is at 68 cm⁻¹ (74% Ba and 22% Gd), and adds 0.28. The polar vibrations' mean frequency, weighted by what each adds and taken over inverse squares, is 142 cm⁻¹.", "Optical vibrations at Γ, without the longitudinal shift, run from 51 to 589 cm⁻¹, and number 105. The lowest one's kinetic energy is 51% Gd, 23% O and 18% Ba, and the highest one's 99% O. With the field that a long polar wave brings, the highest frequency in any direction is 593 cm⁻¹, and that vibration's kinetic energy is 92% O.", "For comparison, the crystal was relaxed again and calculated wholly in PBEsol. Its volume there is 2.3% smaller. That gives a mean electronic permittivity of 4.92 and a static one of 23.7, with the lowest vibration at 51 cm⁻¹."], "on_the_method": {"caveats": ["Our DFT code calculated the vibrations at Γ and the Born charges in r²SCAN, from the forces and the Berry phases with atoms moved, for the relaxed crystal, in its magnetic order. Perturbation theory here doesn't take that functional with spin, so the electronic permittivity is HSE06's, on the same structure. The field's k-mesh was a little too coarse. So the response is corrected by half of the change that PBEsol shows from that mesh to a converged one, since HSE06's electronic permittivity changed by about that share in our tests. Uncorrected, its mean is 4.06. In our tests HSE06's electronic permittivity was 5% below the measured one in MnO, and 7 to 25% below PBEsol+U's in four oxides."]}}, "run_times": {"this_calculation": ["Our DFT code, r²SCAN finite-difference Γ-point phonons with their ground state (36 atoms, 16 k-points, spin-polarised): 69 min on 16 vCPUs (Intel Xeon).", "Our DFT code, r²SCAN single point with Berry-phase polarisation, 33 runs (36 atoms, 32 k-points, spin-polarised): 2.2 to 7.9 min each on 16 vCPUs, summing to 2.0 h.", "Our DFT code, HSE06 single point (36 atoms, 6 k-points, spin-polarised): 64 s on 16 vCPUs (AMD EPYC).", "Our DFT code, HSE06 DFPT permittivity and Born charges with their ground state (36 atoms, 6 k-points, spin-polarised): 21 min on 32 vCPUs (AMD EPYC).", "Our DFT code, PBEsol single point (36 atoms, 16 k-points, spin-polarised): 37 s on 4 vCPUs (AMD EPYC).", "Our DFT code, PBEsol single point, 2 runs (36 atoms, 80 k-points, spin-polarised): 45 to 71 s each on 16 vCPUs.", "Our DFT code, PBEsol single point with band energies, 8 runs (36 atoms, 80 k-points, spin-polarised): from 41 s (bands at 6 k-points) to 3.9 min (bands at 58 k-points) on 16 vCPUs, summing to 12 min.", "Our DFT code, PBEsol DFPT permittivity and Born charges with their ground state, 2 runs (36 atoms, spin-polarised): 2.5 min (6 k-points) and 13 min (36 k-points, 144-point k-mesh for the field's response in a reduced basis) on 16 vCPUs.", "Our DFT code, PBEsol relaxation (36 atoms, 16 k-points, spin-polarised, 6 steps): 27 s on 16 vCPUs (AMD EPYC).", "Our DFT code, PBEsol DFPT Γ-point phonons, permittivity and Born charges with their ground state (36 atoms, 36 k-points, 144-point k-mesh for the field's response in a reduced basis, spin-polarised): 2.3 h on 16 vCPUs (AMD EPYC).", "Together these used 106 vCPU-hours."]}}